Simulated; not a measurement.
{"formula": "La4YTe7", "space_group": "Cm", "property": "electric field gradients and quadrupole couplings", "method": {"name": "r²SCAN+rVV10", "program": "dft", "known_error": "In our tests on 74 crystals, 83 quadrupole couplings of various elements lay typically 10% from the measured ones, and within 25% four times in five, though small ones can be far off."}, "notes": ["The gradients are for atoms at rest. Vzz is the tensor's principal value of largest size. A coupling is the size of eQVzz/h, for the isotope's tabulated quadrupole moment Q (Stone, IAEA, INDC(NDS)-0833, 2021). A site's number counts its element's sites in the structure's order.", "Spin–orbit coupling is left out, which can move the gradients at and beside Te. In our tests it moved some heavy elements' by next to nothing, and Bi's in Bi₂Se₃ by over half."], "caution": "Some of these results are doubtful; see the notes after them.", "structure": {"cell": {"a": 14.824, "b": 4.414, "c": 13.435, "beta": 105.02}, "sites": [["La", "2a", 0, 0, 0], ["La", "2a", 0.111, 0, 0.4336], ["La", "2a", 0.3032, 0, 0.2003], ["La", "2a", 0.6992, 0, 0.8126], ["Y", "2a", 0.8816, 0, 0.5787], ["Te", "2a", 0.0342, 0, 0.7782], ["Te", "2a", 0.2668, 0, 0.6548], ["Te", "2a", 0.3379, 0, 0.9551], ["Te", "2a", 0.4854, 0, 0.4998], ["Te", "2a", 0.6618, 0, 0.0557], ["Te", "2a", 0.7396, 0, 0.36], ["Te", "2a", 0.9635, 0, 0.2197]], "relaxed_in": "r²SCAN+rVV10", "starting_structure": "a calculated one from the Alexandria database"}, "values": {"sites": {"La1": {"Vzz_1e21_V_per_m2": -2.96, "asymmetry": 0.05, "Vzz_axis": "at 19° to its shortest bond (to Te)", "isotope": "139La", "quadrupole_coupling_size_MHz": 14.7, "highest_NQR_line_MHz": 3.15}, "La2": {"Vzz_1e21_V_per_m2": -1.61, "asymmetry": 0.13, "Vzz_axis": "at 34° to its shortest bond (to Te)", "isotope": "139La", "quadrupole_coupling_size_MHz": 8.03, "highest_NQR_line_MHz": 1.72}, "La3": {"Vzz_1e21_V_per_m2": -6.72, "asymmetry": 0.87, "Vzz_axis": "along b", "isotope": "139La", "quadrupole_coupling_size_MHz": 33.5, "highest_NQR_line_MHz": 6.59}, "La4": {"Vzz_1e21_V_per_m2": 6.92, "asymmetry": 0.91, "Vzz_axis": "along c (towards a neighbouring Te)", "isotope": "139La", "quadrupole_coupling_size_MHz": 34.5, "highest_NQR_line_MHz": 6.73}, "Y": {"Vzz_1e21_V_per_m2": -0.32, "asymmetry": 0.42}, "Te1": {"Vzz_1e21_V_per_m2": 6.13, "asymmetry": 0.86}, "Te2": {"Vzz_1e21_V_per_m2": -8.55, "asymmetry": 0.15}, "Te3": {"Vzz_1e21_V_per_m2": -2.37, "asymmetry": 0.57}, "Te4": {"Vzz_1e21_V_per_m2": -1.64, "asymmetry": 0.52}, "Te5": {"Vzz_1e21_V_per_m2": 2.62, "asymmetry": 0.87}, "Te6": {"Vzz_1e21_V_per_m2": -5.28, "asymmetry": 0.93}, "Te7": {"Vzz_1e21_V_per_m2": -5.86, "asymmetry": 0.69}}}, "ground_state": {"method": "r²SCAN+rVV10", "program": "dft", "energy_above_hull_meV_per_atom": 31, "magnetic_order": "none"}, "notes_on_the_results": {"notes": ["At Y, Te1, Te2, Te3, Te4, Te5, Te6 and Te7, a coarser mesh of k-points may change the gradient by up to a quarter, or by 0.04 × 10²¹ V/m² where it is small.", "Where the asymmetry is near 1, Vzz's sign and axis say little.", "The remaining notes are on the crystal's structure and ground state.", "The ground state's Fermi level lies about 0.8 eV above a gap of about 0.5 eV, with 1 electron between them for every 12 atoms."]}, "run_times": {"this_property": ["r²SCAN+rVV10 single point with electric field gradients, 2 runs (12 atoms): 31 s (225 k-points) and 74 s (540 k-points) on 16 vCPUs (AMD EPYC)."]}}